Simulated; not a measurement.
{"material": "amorphous SiO₂/largely crystalline HfO₂ with an oxide layer of 75% Zr and 25% Mg", "family": "dipole layers between amorphous silica and largely crystalline hafnia", "design": {"dopant": "Mg", "codopant": "Zr", "share": 75}, "added_cations_1e14_per_cm2": {"Mg": 1.81, "Zr": 5.44}, "method": "Learned potentials made this structure. NEP89 quenched the two films, and PET-MAD relaxed them, and then, with every mass set to 25 u, melted the middle of the stack at 5000 K, held it at 3200 K for 4.5 ps, cooled it to 1400 K in 9 ps and then to 100 K, and relaxed it. r²SCAN at 500 eV (PAW, Γ point, dipole correction) then relaxed it for up to 12 steps, towards 0.12 eV/Å. Atoms tagged 0 stayed where the potentials put them, and those tagged 2 moved as one body. The undoped stacks' and crystalline oxides' values were calculated beforehand in the DFT code, with the same PAW files. A threshold shift is the vacuum step of a blank, which is the same stack with a layer of HfO₂, less this stack's.", "check_against_measurements": "This method missed its check: for six elements, differences between mean shifts were 0.32 V off, where 0.25 was allowed and predicting no change gives 0.44. That supports a large change's direction, and not its size. The other quantities are unchecked. No measured shift was compared for Zr.", "limits": "There is no silicon channel, gate metal or fixed charge, and the layer was put at the interface by hand. The potentials have no explicit long-range electrostatics. PET-MAD's energies favour large dipoles more than r²SCAN's do, so it probably exaggerates differences between layers. The slab's free faces can set its gap. The melt's height is fixed by an assumed volume for each oxide, which the added thickness mostly repeats.", "note": "This is one small glass. Its step scatters from glass to glass by 0.6 to 1.2 V, depending on the layer, so only the mean of many is a prediction. A state's shares are as the DFT code divides it among the atoms, and another division would give other shares.", "zero_of_the_shifts": "The blank only adds HfO₂ to HfO₂, which should shift nothing, yet its vacuum step lies 0.26 ± 0.05 V from that of the stack with no layer, for an unknown cause. So the zero of these shifts is unsure by about that much, and those from the blank were mostly more negative than the measured ones. This layer's mean shift is negative from the blank and positive from the stack with no layer, so the calculation doesn't show which way it moves a threshold.", "threshold_shift_of_all_cells_V": {"mean": -0.092, "standard_error": 0.061, "cells": 128, "mean_from_the_stack_with_no_layer": 0.173}, "r2SCAN": {"vacuum_step_hafnia_less_silica_eV": -2.641, "slab_gap_eV": 3.113, "highest_filled_state_shares": {"O": 0.95, "Si": 0.04, "Hf": 0.0, "Zr": 0.0, "Mg": 0.01}, "lowest_empty_state_shares": {"O": 0.39, "Si": 0.0, "Hf": 0.59, "Zr": 0.01, "Mg": 0.0}, "threshold_shift_V": 1.634, "largest_force_left_eV_per_angstrom": 0.363, "dopants": {"Mg": {"effective_coordination_number": 3.67, "oxygen_bond_angstrom": 2.018, "share_of_its_oxygens_on_Si": 0.71, "share_of_its_oxygens_on_Hf": 0.43}, "Zr": {"effective_coordination_number": 5.22, "oxygen_bond_angstrom": 2.092, "share_of_its_oxygens_on_Si": 0.35, "share_of_its_oxygens_on_Hf": 0.62}}, "Si_O_Si_bridges": 41, "oxygens_on_one_Si": 14, "O_O_bonds": 0}, "structure_from_the_learned_potentials": {"cell_angstrom": [10.5, 10.5, 29.0], "elements": "O Si O Si O O O O O O Si O Si O O O O Si O Si O O O Si O O Si O O O O Si Si Si O O Si O Si O O O O O O O Si Si Si O Si O Si Si O Si O O O O Si O Si Si O O O O O O Si O O Hf O O Hf Hf Hf Hf O Hf O O Hf O Hf Hf Hf Hf O Hf O O O Hf O O Hf Hf O O O O O O O O O O O Hf Hf O O O O O Hf O Hf Hf O Hf Hf O O O Hf O O O O O O O Hf O O O O O O O O O O O Zr O Mg O O O Zr O Mg Zr O O Zr Zr Zr O O O", "tags": "0111001110100100101001000110011000001110001100011101000001111011111110112112122221121222211112211221122221221212112122212112111222211211111212111111111111111111111111", "positions_angstrom": [[3.092, 1.121, 7.684], [1.754, 10.035, 11.133], [5.345, 5.669, 9.854], [7.611, 8.179, 11.042], [2.183, 6.984, 5.893], [3.866, 6.94, 7.934], [1.738, 2.251, 9.629], [2.078, 8.463, 11.412], [1.959, 4.285, 14.276], [9.058, 6.115, 8.602], [3.441, 0.82, 13.094], [5.565, 9.463, 7.526], [1.804, 0.98, 8.65], [0.593, 4.519, 9.276], [3.583, 2.873, 5.87], [0.832, 9.074, 6.532], [9.691, 2.672, 10.398], [8.568, 6.41, 7.092], [1.837, 10.132, 9.511], [7.041, 9.083, 8.087], [3.903, 4.361, 8.167], [8.046, 6.288, 13.974], [1.005, 6.893, 8.205], [4.42, 4.039, 6.653], [9.868, 6.897, 6.202], [6.8, 8.369, 12.554], [7.185, 7.705, 13.973], [9.535, 0.22, 5.524], [8.294, 2.97, 8.153], [1.189, 3.552, 11.795], [8.135, 3.081, 17.812], [8.001, 0.454, 6.056], [0.483, 0.132, 6.258], [3.167, 1.306, 6.079], [6.786, 10.088, 5.318], [8.024, 4.979, 6.469], [1.851, 6.9, 11.163], [7.56, 6.552, 10.916], [1.194, 3.117, 13.327], [7.524, 7.674, 7.334], [7.779, 2.079, 5.878], [0.487, 0.898, 7.705], [6.882, 8.784, 9.675], [0.318, 6.637, 10.685], [7.997, 10.326, 7.585], [5.934, 3.531, 6.86], [3.774, 6.914, 6.289], [8.148, 2.677, 9.796], [1.81, 5.965, 14.097], [3.111, 0.346, 11.629], [7.532, 3.424, 6.801], [2.153, 6.197, 12.574], [3.947, 5.738, 9.04], [5.308, 9.598, 5.929], [4.627, 8.132, 5.578], [0.841, 7.464, 6.681], [4.285, 0.281, 5.511], [7.645, 1.323, 10.454], [8.98, 8.908, 11.198], [0.522, 0.241, 11.829], [0.666, 3.256, 10.266], [4.343, 5.45, 5.825], [0.059, 6.042, 9.207], [6.557, 5.288, 10.86], [7.339, 3.981, 10.346], [3.214, 10.067, 14.133], [6.007, 4.963, 12.375], [2.829, 6.099, 10.142], [8.195, 8.505, 15.009], [1.712, 0.873, 5.447], [2.502, 10.15, 15.562], [2.996, 6.394, 15.06], [3.747, 3.189, 21.675], [8.968, 10.177, 19.601], [5.508, 8.901, 16.598], [8.948, 8.435, 23.63], [6.493, 8.428, 18.182], [10.244, 3.184, 23.258], [2.333, 8.437, 22.157], [4.996, 3.185, 23.259], [6.468, 10.185, 21.867], [9.128, 2.982, 19.57], [9.423, 1.349, 16.242], [8.997, 6.684, 21.672], [0.742, 1.144, 17.194], [8.947, 1.437, 23.629], [10.244, 6.684, 23.257], [10.246, 10.184, 23.258], [7.581, 1.435, 22.154], [4.308, 7.376, 16.168], [2.643, 4.926, 19.951], [3.973, 3.376, 19.524], [2.797, 8.802, 16.412], [8.996, 10.184, 21.672], [3.698, 8.438, 23.633], [3.966, 6.626, 19.519], [7.764, 8.435, 20.068], [3.698, 4.941, 23.634], [2.332, 4.938, 22.158], [1.324, 8.186, 18.087], [8.119, 4.916, 19.811], [0.888, 4.935, 23.68], [3.698, 1.438, 23.632], [8.948, 4.936, 23.63], [1.219, 6.687, 21.869], [5.79, 7.043, 14.679], [8.998, 3.185, 21.671], [6.141, 8.434, 23.678], [5.138, 0.394, 18.606], [6.47, 3.184, 21.869], [0.389, 3.67, 19.23], [4.996, 10.184, 23.259], [1.297, 4.772, 17.963], [7.77, 10.057, 17.996], [6.14, 1.434, 23.68], [5.372, 6.485, 17.702], [1.219, 3.185, 21.87], [1.219, 10.187, 21.87], [7.582, 4.935, 22.154], [7.774, 1.424, 20.031], [2.331, 1.436, 22.158], [9.161, 6.887, 19.576], [10.257, 8.676, 19.439], [7.581, 8.435, 22.155], [3.547, 10.173, 19.518], [10.382, 8.044, 16.734], [6.466, 1.216, 15.832], [3.747, 10.186, 21.674], [4.995, 6.684, 23.258], [6.468, 6.684, 21.867], [3.748, 6.688, 21.674], [5.241, 5.042, 19.771], [4.821, 3.92, 15.2], [0.89, 8.435, 23.682], [7.5, 4.98, 16.189], [5.633, 3.078, 18.301], [9.324, 6.72, 15.72], [1.836, 10.203, 18.318], [7.95, 6.898, 17.959], [0.89, 1.434, 23.682], [2.758, 6.65, 17.821], [6.14, 4.934, 23.68], [4.978, 8.413, 19.5], [2.956, 1.572, 19.991], [4.908, 1.416, 13.252], [8.354, 0.462, 13.444], [2.381, 2.001, 13.696], [0.335, 6.468, 14.469], [6.767, 4.86, 18.122], [2.939, 1.092, 16.289], [9.089, 0.309, 11.471], [1.057, 3.01, 16.599], [3.163, 3.804, 17.643], [7.636, 3.266, 14.27], [6.8, 1.472, 13.904], [2.522, 8.312, 19.985], [9.393, 10.186, 14.918], [6.38, 4.93, 14.3], [0.42, 6.372, 18.865], [0.876, 10.36, 15.556], [6.656, 1.341, 17.751], [3.153, 3.079, 15.712], [9.201, 3.319, 15.746], [10.291, 2.961, 14.059], [10.119, 5.026, 16.634], [10.123, 1.191, 18.928]]}, "structure_after_r2SCAN": {"cell_angstrom": [10.5, 10.5, 29.0], "elements": "O Si O Si O O O O O O Si O Si O O O O Si O Si O O O Si O O Si O O O O Si Si Si O O Si O Si O O O O O O O Si Si Si O Si O Si Si O Si O O O O Si O Si Si O O O O O O Si O O Hf O O Hf Hf Hf Hf O Hf O O Hf O Hf Hf Hf Hf O Hf O O O Hf O O Hf Hf O O O O O O O O O O O Hf Hf O O O O O Hf O Hf Hf O Hf Hf O O O Hf O O O O O O O Hf O O O O O O O O O O O Zr O Mg O O O Zr O Mg Zr O O Zr Zr Zr O O O", "tags": "0111001110100100101001000110011000001110001100011101000001111011111110112112122221121222211112211221122221221212112122212112111222211211111212111111111111111111111111", "positions_angstrom": [[3.092, 1.121, 7.684], [1.949, 10.038, 11.066], [5.417, 5.738, 9.74], [7.663, 8.393, 10.998], [2.183, 6.984, 5.893], [3.866, 6.94, 7.934], [1.812, 2.267, 9.597], [2.196, 8.461, 11.303], [2.001, 4.27, 14.022], [9.058, 6.115, 8.602], [3.703, 0.887, 12.824], [5.565, 9.463, 7.526], [1.804, 0.98, 8.65], [0.509, 4.496, 9.177], [3.583, 2.873, 5.87], [0.832, 9.074, 6.532], [9.764, 2.466, 10.237], [8.568, 6.41, 7.092], [1.809, 10.11, 9.457], [7.041, 9.083, 8.087], [3.903, 4.361, 8.167], [8.057, 6.536, 13.746], [1.005, 6.893, 8.205], [4.42, 4.039, 6.653], [9.868, 6.897, 6.202], [6.864, 8.68, 12.469], [7.163, 7.916, 13.856], [9.535, 0.22, 5.524], [8.294, 2.97, 8.153], [1.156, 3.651, 11.635], [8.282, 3.275, 17.504], [8.001, 0.454, 6.056], [0.483, 0.132, 6.258], [3.167, 1.306, 6.079], [6.786, 10.088, 5.318], [8.024, 4.979, 6.469], [1.904, 6.903, 11.137], [7.565, 6.773, 10.9], [1.323, 3.05, 13.099], [7.524, 7.674, 7.334], [7.779, 2.079, 5.878], [0.487, 0.898, 7.705], [6.86, 8.946, 9.678], [0.365, 6.603, 10.689], [7.997, 10.326, 7.585], [5.934, 3.531, 6.86], [3.774, 6.914, 6.289], [8.196, 2.838, 9.829], [1.76, 5.929, 14.007], [3.376, 0.316, 11.382], [7.532, 3.424, 6.801], [2.303, 6.341, 12.584], [3.947, 5.738, 9.04], [5.308, 9.598, 5.929], [4.627, 8.132, 5.578], [0.841, 7.464, 6.681], [4.285, 0.281, 5.511], [7.568, 1.789, 10.946], [9.065, 9.09, 11.026], [0.815, 0.304, 11.872], [0.683, 3.242, 10.14], [4.343, 5.45, 5.825], [0.057, 6.05, 9.196], [6.651, 5.464, 10.739], [7.641, 4.293, 10.231], [3.408, 10.18, 13.893], [6.064, 4.978, 12.18], [2.839, 6.005, 10.157], [8.12, 8.649, 14.982], [1.712, 0.873, 5.447], [2.624, 10.312, 15.282], [2.813, 6.254, 15.167], [3.962, 3.404, 21.349], [9.072, 10.397, 19.259], [5.488, 9.024, 16.257], [9.162, 8.651, 23.304], [6.614, 8.654, 17.76], [10.459, 3.4, 22.932], [2.548, 8.652, 21.831], [5.211, 3.4, 22.934], [6.682, 10.4, 21.542], [9.304, 3.184, 19.246], [9.563, 1.494, 16.107], [9.211, 6.899, 21.346], [0.931, 1.34, 16.96], [9.162, 1.653, 23.304], [10.459, 6.899, 22.932], [10.46, 10.399, 22.933], [7.796, 1.65, 21.828], [4.32, 7.445, 15.901], [2.846, 5.137, 19.658], [4.163, 3.573, 19.191], [2.85, 8.909, 16.071], [9.211, 10.399, 21.346], [3.913, 8.653, 23.307], [4.159, 6.844, 19.233], [7.921, 8.648, 19.735], [3.912, 5.157, 23.308], [2.546, 5.153, 21.832], [1.454, 8.379, 17.76], [8.29, 5.129, 19.506], [1.103, 5.15, 23.354], [3.912, 1.653, 23.306], [9.162, 5.152, 23.305], [1.434, 6.902, 21.543], [5.756, 7.151, 14.41], [9.212, 3.4, 21.346], [6.356, 8.649, 23.352], [5.318, 0.554, 18.138], [6.684, 3.4, 21.543], [0.58, 3.858, 18.95], [5.21, 10.399, 22.933], [1.445, 4.98, 17.673], [7.918, 10.26, 17.607], [6.355, 1.65, 23.355], [5.518, 6.663, 17.396], [1.433, 3.4, 21.545], [1.434, 10.402, 21.544], [7.797, 5.15, 21.828], [7.964, 1.634, 19.736], [2.546, 1.652, 21.832], [9.311, 7.115, 19.239], [10.389, 8.912, 19.06], [7.796, 8.651, 21.829], [3.776, 10.375, 19.157], [10.505, 8.134, 16.405], [6.73, 1.631, 15.33], [3.962, 10.401, 21.348], [5.21, 6.899, 22.932], [6.682, 6.9, 21.541], [3.962, 6.903, 21.348], [5.441, 5.23, 19.462], [4.948, 4.156, 15.002], [1.104, 8.65, 23.356], [7.66, 5.184, 15.908], [5.796, 3.262, 17.95], [9.3, 6.797, 15.542], [2.042, 10.382, 18.004], [8.11, 7.102, 17.616], [1.104, 1.65, 23.356], [2.93, 6.87, 17.602], [6.355, 5.149, 23.354], [5.187, 8.628, 19.173], [3.187, 1.767, 19.666], [5.16, 1.499, 12.962], [8.62, 0.562, 13.306], [2.647, 2.09, 13.361], [0.234, 6.334, 14.217], [6.905, 5.03, 17.854], [3.087, 1.262, 15.985], [9.43, 0.414, 11.448], [1.206, 3.191, 16.336], [3.302, 3.979, 17.374], [7.894, 3.497, 13.893], [7.141, 1.746, 13.128], [2.722, 8.531, 19.681], [9.426, 10.296, 14.913], [6.53, 5.053, 14.079], [0.587, 6.58, 18.595], [1.004, 10.54, 15.325], [6.837, 1.552, 17.211], [3.287, 3.265, 15.436], [9.357, 3.414, 15.468], [10.466, 2.775, 13.865], [10.194, 5.134, 16.46], [10.32, 1.385, 18.689]]}, "run_times": ["melt and quench of 2 cells with the learned potential PET-MAD, 64 runs (166 atoms): 2,265 to 5,915 s each on 4 vCPUs (AMD EPYC, Intel Xeon).", "r²SCAN relaxation, 128 runs (166 atoms): 116 to 1,186 s each on 16 vCPUs (AMD EPYC, Intel Xeon).", "HSE06 single point, 4 runs (166 atoms): 663 to 795 s each on 16 vCPUs (AMD EPYC, Intel Xeon)."]}